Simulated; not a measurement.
{"material": "amorphous Nb₀.₉Hf₀.₁O₂.₁N₀.₂₃ on Si", "family": "amorphous insulators on silicon, germanium and other cubic channels", "design": {"channel": "Si", "host": "Nb", "guest": "Hf", "share": 0.1, "nitrogen": 0.1}, "what": "one periodic stack of amorphous Nb₀.₉Hf₀.₁O₂.₁N₀.₂₃ and Si(001), with two interfaces", "formula": "Hf3Nb29N9O81Si88", "method": "A stack is periodic, with two abrupt interfaces on Si(001), and has no native oxide, interlayer, hydrogen or fixed charge. The insulator has just enough extra anions to take the electrons of the faces' cut bonds. The insulator was melted and quenched between the faces by the learned potential PET-MAD, with every mass set to 25 u, under restraints that keep the channel whole, its back bonds free of anions, the anions apart and the film unpolarised. Then r²SCAN relaxed it for up to about eight steps at one k-point, with the channel's inner planes held, and lined up the two sides by the potentials at their atoms. The insulator's edges are medians over 6 cells of the glass alone, which PET-MAD quenched and r²SCAN relaxed. They are from PBE0 with 1/ε∞ of exact exchange, in one snapshot of PET-MAD's zero-point and 300 K vibrations. The channel's edges are HSE06's at r²SCAN's lattice, with the valence edge raised as spin–orbit coupling raises r²SCAN's. The code is our DFT code, but for the channel's lattice and spin–orbit shift and the glass's ε∞, which are VASP's.", "check_against_measurements": {"summary": "This method failed its check, against internal photoemission from one group on 12 channels and photoemission from seven groups on silicon. Between channels, a change in the insulator's conduction edge over the channel's valence edge was 0.68 eV off (root mean square), where 0.5 was allowed and predicting no change gives 0.70. A change of insulator was 0.69 eV off for electrons, against 0.64, and 0.87 for holes, against 0.92. Without silica, both were about twice as far off as predicting no change. Against internal photoemission, the conduction edges of insulators other than silica lay 0.5 eV too low on silicon, on average, and 0.5 eV too high on germanium. Barriers for holes were 0.7 eV too high on average, and Al₂O₃'s and HfO₂'s on silicon 0.9 to 2.3 eV too high. Nine of the alloy channels weren't compared, SiGe among them. The channel's gap, which the barrier for electrons subtracts, is unchecked, as are the density, the permittivity and the bonds.", "properties": {}}, "caveats": ["The potential feels no long-range field, and it sets where the ions near the interface end up, and so the interface's dipole. Melting eight pairs again in r²SCAN moved their mean barriers by up to 0.7 eV, and the standard errors leave that out.", "A stack has a gap if r²SCAN gives it over 0.3 eV at its one k-point. The others are averaged in, and the mean is unsound if they are the majority.", "By our own rule, a cell is partly crystallised if its cations' strongest Bragg peak is over half a perfect crystal's. Glassy ones have 0.15 to 0.4 of it, and some lie between.", "The hybrid's gaps of these glasses can miss those of real films by about 2 eV either way. Silica's is 9.9 eV against a measured 8.9 (Afanas'ev and Stesmans, 2000)."], "this_stack": {"electron_barrier_ev": 0.172, "hole_barrier_ev": 3.189, "r2scan_gap_at_one_k_point_ev": 0.509}, "mean_of_all_stacks": {"electron_barrier_ev": null, "hole_barrier_ev": null, "percent_with_a_gap": 10.0}, "partly_crystallised": false, "strongest_bragg_peak_of_the_cations": 0.223, "mean_atom_of_the_channel_faces": {"bonds_to_insulator_anions": 2.0, "bonds_to_insulator_cations": 0.125, "bonds_along_the_face": 0.0, "share_with_under_four_bonds": 0.0}, "largest_force_left_ev_angstrom": 0.103, "quench_ps": 14.1, "structure_from_learned_potential": {"lattice_angstrom": [[10.88, 0.0, 0.0], [0.0, 10.88, 0.0], [0.0, 0.0, 32.569]], "sites_fractional": [["Si", 0.0116, 0.0332, 0.4156], ["Si", 0.2309, 0.2274, 0.4195], ["Si", 0.9628, 0.4882, 0.4236], ["Si", 0.2667, 0.7729, 0.4172], ["Si", 0.4749, 0.9763, 0.4188], ["Si", 0.7647, 0.2741, 0.4163], ["Si", 0.5075, 0.514, 0.4195], ["Si", 0.7167, 0.7195, 0.4177], ["Si", 0.1212, 0.3822, 0.3824], ["Si", 0.3727, 0.1232, 0.3768], ["Si", 0.1177, 0.8776, 0.3778], ["Si", 0.372, 0.6263, 0.3766], ["Si", 0.6192, 0.3782, 0.376], ["Si", 0.8726, 0.1353, 0.3735], ["Si", 0.6215, 0.8735, 0.3777], ["Si", 0.8662, 0.6218, 0.376], ["Si", 0.0045, 0.2577, 0.3347], ["Si", 0.2474, 0.9981, 0.3346], ["Si", 0.997, 0.7485, 0.3357], ["Si", 0.2462, 0.4993, 0.3364], ["Si", 0.4985, 0.2482, 0.335], ["Si", 0.7486, 0.9995, 0.3353], ["Si", 0.499, 0.7495, 0.3343], ["Si", 0.7464, 0.4978, 0.3333], ["Si", 0.125, 0.125, 0.2923], ["Si", 0.375, 0.375, 0.2923], ["Si", 0.125, 0.625, 0.2923], ["Si", 0.375, 0.875, 0.2923], ["Si", 0.625, 0.125, 0.2923], ["Si", 0.875, 0.375, 0.2923], ["Si", 0.625, 0.625, 0.2923], ["Si", 0.875, 0.875, 0.2923], ["Si", 0.0, 0.0, 0.2505], ["Si", 0.25, 0.25, 0.2505], ["Si", 0.0, 0.5, 0.2505], ["Si", 0.25, 0.75, 0.2505], ["Si", 0.5, 0.0, 0.2505], ["Si", 0.75, 0.25, 0.2505], ["Si", 0.5, 0.5, 0.2505], ["Si", 0.75, 0.75, 0.2505], ["Si", 0.125, 0.375, 0.2088], ["Si", 0.375, 0.125, 0.2088], ["Si", 0.125, 0.875, 0.2088], ["Si", 0.375, 0.625, 0.2088], ["Si", 0.625, 0.375, 0.2088], ["Si", 0.875, 0.125, 0.2088], ["Si", 0.625, 0.875, 0.2088], ["Si", 0.875, 0.625, 0.2088], ["Si", 0.0, 0.25, 0.167], ["Si", 0.25, 0.0, 0.167], ["Si", 0.0, 0.75, 0.167], ["Si", 0.25, 0.5, 0.167], ["Si", 0.5, 0.25, 0.167], ["Si", 0.75, 0.0, 0.167], ["Si", 0.5, 0.75, 0.167], ["Si", 0.75, 0.5, 0.167], ["Si", 0.125, 0.125, 0.1253], ["Si", 0.375, 0.375, 0.1253], ["Si", 0.125, 0.625, 0.1253], ["Si", 0.375, 0.875, 0.1253], ["Si", 0.625, 0.125, 0.1253], ["Si", 0.875, 0.375, 0.1253], ["Si", 0.625, 0.625, 0.1253], ["Si", 0.875, 0.875, 0.1253], ["Si", 0.0049, 0.9994, 0.0837], ["Si", 0.2512, 0.2479, 0.0823], ["Si", 0.0014, 0.5041, 0.083], ["Si", 0.2481, 0.7515, 0.0831], ["Si", 0.5016, 0.0056, 0.0819], ["Si", 0.7419, 0.2543, 0.0832], ["Si", 0.5051, 0.4999, 0.083], ["Si", 0.7511, 0.7481, 0.0831], ["Si", 0.1275, 0.3783, 0.0422], ["Si", 0.3829, 0.1354, 0.0375], ["Si", 0.1311, 0.8799, 0.0392], ["Si", 0.3866, 0.635, 0.0439], ["Si", 0.6226, 0.3786, 0.0368], ["Si", 0.8769, 0.1307, 0.0467], ["Si", 0.6321, 0.8785, 0.042], ["Si", 0.8827, 0.6337, 0.0395], ["Si", 0.9755, 0.271, 0.0036], ["Si", 0.2805, 0.9838, 0.9982], ["Si", 0.9797, 0.7885, 0.9958], ["Si", 0.2774, 0.4933, 0.0061], ["Si", 0.47, 0.2912, 0.9896], ["Si", 0.7776, 0.9916, 0.0037], ["Si", 0.4885, 0.7775, 0.9994], ["Si", 0.7795, 0.4854, 0.9997], ["O", 0.7417, 0.9981, 0.8308], ["N", 0.8791, 0.9007, 0.9766], ["O", 0.4714, 0.701, 0.7046], ["O", 0.2107, 0.7143, 0.4596], ["O", 0.4992, 0.8994, 0.8157], ["N", 0.7675, 0.785, 0.8982], ["Nb", 0.6153, 0.1248, 0.5006], ["Nb", 0.6876, 0.7402, 0.5999], ["O", 0.3046, 0.6774, 0.5453], ["O", 0.2106, 0.5776, 0.969], ["O", 0.1767, 0.532, 0.7909], ["O", 0.697, 0.2065, 0.4537], ["O", 0.4695, 0.9781, 0.6544], ["O", 0.3283, 0.2808, 0.8123], ["Nb", 0.61, 0.6009, 0.8223], ["O", 0.0156, 0.1869, 0.9656], ["Nb", 0.1711, 0.5073, 0.7308], ["Nb", 0.4389, 0.3192, 0.7652], ["O", 0.3457, 0.9034, 0.7375], ["N", 0.3439, 0.4267, 0.7322], ["O", 0.9371, 0.006, 0.4578], ["O", 0.4356, 0.4805, 0.5436], ["O", 0.7475, 0.4952, 0.8036], ["Nb", 0.553, 0.5472, 0.7211], ["O", 0.5519, 0.7216, 0.9573], ["O", 0.2993, 0.1844, 0.8923], ["O", 0.2829, 0.2543, 0.5477], ["Nb", 0.4015, 0.2818, 0.8633], ["Hf", 0.3631, 0.0613, 0.6977], ["O", 0.5014, 0.467, 0.6725], ["O", 0.183, 0.1193, 0.7069], ["O", 0.2181, 0.4668, 0.5025], ["O", 0.6764, 0.9146, 0.6075], ["Nb", 0.9179, 0.7924, 0.677], ["N", 0.8029, 0.7086, 0.5598], ["O", 0.5861, 0.3819, 0.7449], ["Nb", 0.0164, 0.8126, 0.5761], ["O", 0.4467, 0.455, 0.4598], ["O", 0.8648, 0.3762, 0.4335], ["Nb", 0.3417, 0.3857, 0.6655], ["O", 0.5824, 0.9795, 0.8968], ["O", 0.3698, 0.8745, 0.4311], ["N", 0.1209, 0.1349, 0.6177], ["O", 0.6803, 0.5066, 0.8783], ["O", 0.0135, 0.2289, 0.8742], ["O", 0.2997, 0.7254, 0.8259], ["O", 0.8042, 0.2545, 0.8194], ["Nb", 0.69, 0.3492, 0.8483], ["O", 0.5033, 0.6031, 0.7786], ["O", 0.439, 0.1615, 0.7431], ["O", 0.1724, 0.4134, 0.6799], ["O", 0.5671, 0.0477, 0.55], ["O", 0.0431, 0.002, 0.8926], ["O", 0.8225, 0.0384, 0.9042], ["Hf", 0.8835, 0.687, 0.5037], ["O", 0.1188, 0.816, 0.7924], ["O", 0.7039, 0.7405, 0.8119], ["O", 0.5306, 0.2289, 0.9475], ["O", 0.5482, 0.6919, 0.8706], ["O", 0.0469, 0.6485, 0.5446], ["O", 0.531, 0.0214, 0.463], ["Nb", 0.9319, 0.0182, 0.5167], ["O", 0.3838, 0.8783, 0.9864], ["O", 0.522, 0.2624, 0.5113], ["O", 0.6938, 0.0725, 0.9719], ["Nb", 0.1872, 0.6266, 0.5094], ["O", 0.3738, 0.2218, 0.6622], ["O", 0.3839, 0.4366, 0.8886], ["O", 0.2948, 0.2613, 0.4626], ["O", 0.7765, 0.7575, 0.4616], ["N", 0.251, 0.9932, 0.8267], ["N", 0.367, 0.4013, 0.9758], ["O", 0.7858, 0.1046, 0.5194], ["O", 0.9848, 0.4824, 0.7395], ["O", 0.9603, 0.6243, 0.8094], ["O", 0.7165, 0.5862, 0.7255], ["O", 0.0698, 0.1098, 0.5267], ["Nb", 0.6501, 0.1234, 0.919], ["O", 0.7401, 0.554, 0.9568], ["Nb", 0.9246, 0.868, 0.9152], ["O", 0.3357, 0.6985, 0.6335], ["O", 0.2233, 0.0408, 0.9573], ["Nb", 0.5064, 0.9543, 0.597], ["Nb", 0.6436, 0.8822, 0.8486], ["O", 0.5017, 0.7888, 0.5802], ["Nb", 0.2042, 0.1098, 0.569], ["N", 0.2004, 0.6633, 0.7112], ["Hf", 0.1311, 0.1556, 0.9204], ["Nb", 0.886, 0.1394, 0.8571], ["Nb", 0.8698, 0.5831, 0.7629], ["Nb", 0.3341, 0.8725, 0.7973], ["O", 0.5651, 0.2115, 0.865], ["O", 0.8773, 0.3765, 0.9883], ["O", 0.1621, 0.5761, 0.8793], ["Nb", 0.32, 0.7625, 0.6853], ["O", 0.7716, 0.7351, 0.6524], ["O", 0.5833, 0.5915, 0.6032], ["O", 0.0294, 0.7938, 0.8657], ["O", 0.9146, 0.951, 0.5735], ["O", 0.3333, 0.4652, 0.6141], ["O", 0.1241, 0.1249, 0.4286], ["O", 0.9783, 0.8391, 0.5104], ["Nb", 0.2419, 0.4816, 0.9212], ["Nb", 0.1015, 0.036, 0.6657], ["O", 0.9811, 0.5632, 0.4674], ["O", 0.9731, 0.0545, 0.8136], ["Nb", 0.0871, 0.9387, 0.8325], ["O", 0.535, 0.393, 0.8223], ["N", 0.9457, 0.9586, 0.6799], ["Nb", 0.1302, 0.6547, 0.8281], ["O", 0.2341, 0.9205, 0.6664], ["O", 0.0238, 0.7512, 0.6319], ["O", 0.3498, 0.0265, 0.5818], ["O", 0.0183, 0.7515, 0.9476], ["O", 0.1488, 0.3504, 0.926], ["Nb", 0.663, 0.6583, 0.9171], ["O", 0.1511, 0.9043, 0.5707], ["Nb", 0.3726, 0.3565, 0.5067], ["O", 0.9158, 0.726, 0.7313], ["O", 0.7597, 0.2566, 0.8958], ["O", 0.613, 0.6172, 0.4311], ["Nb", 0.4177, 0.5976, 0.587]]}, "structure_after_r2scan": {"lattice_angstrom": [[10.88, 0.0, 0.0], [0.0, 10.88, 0.0], [0.0, 0.0, 32.569]], "sites_fractional": [["Si", 0.0135, 0.0309, 0.4147], ["Si", 0.2307, 0.2236, 0.4174], ["Si", 0.9652, 0.4852, 0.4222], ["Si", 0.2679, 0.7712, 0.416], ["Si", 0.4741, 0.9735, 0.4172], ["Si", 0.7671, 0.2731, 0.4158], ["Si", 0.5083, 0.5123, 0.4182], ["Si", 0.716, 0.7166, 0.4166], ["Si", 0.1224, 0.381, 0.382], ["Si", 0.3731, 0.1214, 0.3758], ["Si", 0.1179, 0.8753, 0.3775], ["Si", 0.3722, 0.6248, 0.3761], ["Si", 0.6199, 0.3757, 0.376], ["Si", 0.873, 0.1334, 0.3736], ["Si", 0.6223, 0.8722, 0.3774], ["Si", 0.8669, 0.6204, 0.3759], ["Si", 0.004, 0.2568, 0.3345], ["Si", 0.2468, 0.9967, 0.334], ["Si", 0.9965, 0.7474, 0.3352], ["Si", 0.2463, 0.4986, 0.3357], ["Si", 0.4987, 0.2476, 0.3345], ["Si", 0.7485, 0.999, 0.3349], ["Si", 0.4991, 0.7487, 0.3339], ["Si", 0.7461, 0.4966, 0.3331], ["Si", 0.125, 0.125, 0.2923], ["Si", 0.375, 0.375, 0.2923], ["Si", 0.125, 0.625, 0.2923], ["Si", 0.375, 0.875, 0.2923], ["Si", 0.625, 0.125, 0.2923], ["Si", 0.875, 0.375, 0.2923], ["Si", 0.625, 0.625, 0.2923], ["Si", 0.875, 0.875, 0.2923], ["Si", 0.0, 0.0, 0.2505], ["Si", 0.25, 0.25, 0.2505], ["Si", 0.0, 0.5, 0.2505], ["Si", 0.25, 0.75, 0.2505], ["Si", 0.5, 0.0, 0.2505], ["Si", 0.75, 0.25, 0.2505], ["Si", 0.5, 0.5, 0.2505], ["Si", 0.75, 0.75, 0.2505], ["Si", 0.125, 0.375, 0.2088], ["Si", 0.375, 0.125, 0.2088], ["Si", 0.125, 0.875, 0.2088], ["Si", 0.375, 0.625, 0.2088], ["Si", 0.625, 0.375, 0.2088], ["Si", 0.875, 0.125, 0.2088], ["Si", 0.625, 0.875, 0.2088], ["Si", 0.875, 0.625, 0.2088], ["Si", 0.0, 0.25, 0.167], ["Si", 0.25, 0.0, 0.167], ["Si", 0.0, 0.75, 0.167], ["Si", 0.25, 0.5, 0.167], ["Si", 0.5, 0.25, 0.167], ["Si", 0.75, 0.0, 0.167], ["Si", 0.5, 0.75, 0.167], ["Si", 0.75, 0.5, 0.167], ["Si", 0.125, 0.125, 0.1253], ["Si", 0.375, 0.375, 0.1253], ["Si", 0.125, 0.625, 0.1253], ["Si", 0.375, 0.875, 0.1253], ["Si", 0.625, 0.125, 0.1253], ["Si", 0.875, 0.375, 0.1253], ["Si", 0.625, 0.625, 0.1253], ["Si", 0.875, 0.875, 0.1253], ["Si", 0.0054, 0.9975, 0.0839], ["Si", 0.2519, 0.2459, 0.0825], ["Si", 0.0027, 0.5013, 0.0831], ["Si", 0.2492, 0.7496, 0.0833], ["Si", 0.5022, 0.004, 0.0818], ["Si", 0.7425, 0.2522, 0.0831], ["Si", 0.506, 0.498, 0.0829], ["Si", 0.7519, 0.7462, 0.0832], ["Si", 0.1269, 0.3733, 0.042], ["Si", 0.3806, 0.1308, 0.0371], ["Si", 0.13, 0.8757, 0.0394], ["Si", 0.3854, 0.6309, 0.0437], ["Si", 0.6212, 0.374, 0.036], ["Si", 0.8765, 0.1263, 0.0465], ["Si", 0.631, 0.874, 0.0419], ["Si", 0.8814, 0.6287, 0.0397], ["Si", 0.9756, 0.2653, 0.0035], ["Si", 0.2794, 0.9774, 0.9987], ["Si", 0.9792, 0.7813, 0.9973], ["Si", 0.276, 0.4879, 0.0066], ["Si", 0.4683, 0.283, 0.99], ["Si", 0.7773, 0.9858, 0.0041], ["Si", 0.4873, 0.7725, 0.9995], ["Si", 0.78, 0.4787, 0.0004], ["O", 0.7355, 0.9864, 0.8302], ["N", 0.8787, 0.8934, 0.977], ["O", 0.4718, 0.6889, 0.7043], ["O", 0.2141, 0.7089, 0.4584], ["O", 0.4965, 0.8837, 0.8151], ["N", 0.7696, 0.7717, 0.8993], ["Nb", 0.618, 0.1192, 0.4989], ["Nb", 0.6875, 0.7307, 0.5987], ["O", 0.2999, 0.6648, 0.5441], ["O", 0.2074, 0.5667, 0.9685], ["O", 0.1822, 0.5195, 0.7904], ["O", 0.701, 0.2051, 0.454], ["O", 0.47, 0.9668, 0.6529], ["O", 0.3313, 0.2683, 0.8101], ["Nb", 0.6163, 0.5895, 0.8217], ["O", 0.0133, 0.1796, 0.9652], ["Nb", 0.1747, 0.4941, 0.7304], ["Nb", 0.4451, 0.3059, 0.7643], ["O", 0.3466, 0.8938, 0.7366], ["N", 0.3491, 0.4145, 0.7314], ["O", 0.9387, 0.0003, 0.4568], ["O", 0.4375, 0.4741, 0.5422], ["O", 0.7537, 0.4848, 0.8037], ["Nb", 0.5577, 0.5364, 0.7206], ["O", 0.5505, 0.716, 0.9571], ["O", 0.2944, 0.169, 0.8898], ["O", 0.2853, 0.246, 0.5458], ["Nb", 0.3993, 0.2659, 0.8622], ["Hf", 0.3682, 0.0521, 0.6968], ["O", 0.5072, 0.4553, 0.672], ["O", 0.1891, 0.1103, 0.7054], ["O", 0.22, 0.4578, 0.5009], ["O", 0.6772, 0.9055, 0.6055], ["Nb", 0.9215, 0.7813, 0.6755], ["N", 0.7999, 0.6984, 0.5583], ["O", 0.5914, 0.3711, 0.744], ["Nb", 0.0206, 0.8043, 0.5745], ["O", 0.4491, 0.4502, 0.4589], ["O", 0.8663, 0.3753, 0.4336], ["Nb", 0.347, 0.3756, 0.665], ["O", 0.5802, 0.9665, 0.897], ["O", 0.3692, 0.8734, 0.4309], ["N", 0.1248, 0.1242, 0.6163], ["O", 0.6804, 0.4932, 0.8771], ["O", 0.0087, 0.2162, 0.8736], ["O", 0.3058, 0.71, 0.8258], ["O", 0.8025, 0.2399, 0.8194], ["Nb", 0.69, 0.3349, 0.8484], ["O", 0.508, 0.5882, 0.7781], ["O", 0.449, 0.148, 0.7421], ["O", 0.1774, 0.3999, 0.6799], ["O", 0.5671, 0.0369, 0.5478], ["O", 0.0408, 0.9893, 0.8919], ["O", 0.8197, 0.0248, 0.9038], ["Hf", 0.8825, 0.6791, 0.502], ["O", 0.1299, 0.805, 0.7912], ["O", 0.7068, 0.7297, 0.8113], ["O", 0.525, 0.2172, 0.9472], ["O", 0.5511, 0.6807, 0.8696], ["O", 0.0451, 0.6426, 0.5426], ["O", 0.5325, 0.0194, 0.4613], ["Nb", 0.9335, 0.011, 0.5156], ["O", 0.3832, 0.8729, 0.9858], ["O", 0.5246, 0.2565, 0.5108], ["O", 0.6939, 0.067, 0.972], ["Nb", 0.1841, 0.6172, 0.5068], ["O", 0.379, 0.212, 0.6607], ["O", 0.3873, 0.4179, 0.8886], ["O", 0.2996, 0.2544, 0.4605], ["O", 0.7773, 0.7538, 0.4607], ["N", 0.2524, 0.9828, 0.8264], ["N", 0.3645, 0.394, 0.9756], ["O", 0.7872, 0.0959, 0.5191], ["O", 0.9899, 0.4707, 0.7394], ["O", 0.9688, 0.6146, 0.8083], ["O", 0.7204, 0.5751, 0.7253], ["O", 0.073, 0.1006, 0.5256], ["Nb", 0.6445, 0.112, 0.9195], ["O", 0.7396, 0.5453, 0.9568], ["Nb", 0.9227, 0.8568, 0.9167], ["O", 0.3368, 0.6873, 0.6331], ["O", 0.2216, 0.032, 0.957], ["Nb", 0.508, 0.9446, 0.5947], ["Nb", 0.6379, 0.8704, 0.8484], ["O", 0.5002, 0.7791, 0.5781], ["Nb", 0.2081, 0.103, 0.567], ["N", 0.2029, 0.6511, 0.7106], ["Hf", 0.1276, 0.143, 0.9207], ["Nb", 0.8841, 0.1227, 0.8571], ["Nb", 0.8763, 0.5733, 0.7628], ["Nb", 0.3289, 0.8604, 0.796], ["O", 0.5626, 0.1967, 0.8648], ["O", 0.8783, 0.3712, 0.9878], ["O", 0.1702, 0.5584, 0.879], ["Nb", 0.3215, 0.7521, 0.6845], ["O", 0.7739, 0.7299, 0.6513], ["O", 0.5822, 0.5826, 0.6027], ["O", 0.0405, 0.7789, 0.8649], ["O", 0.9178, 0.9415, 0.5726], ["O", 0.3371, 0.4551, 0.6136], ["O", 0.1241, 0.1232, 0.4288], ["O", 0.9745, 0.832, 0.5095], ["Nb", 0.2477, 0.4648, 0.9232], ["Nb", 0.1047, 0.0276, 0.6646], ["O", 0.9895, 0.5592, 0.4664], ["O", 0.9698, 0.035, 0.8137], ["Nb", 0.0892, 0.9241, 0.8323], ["O", 0.5385, 0.3759, 0.8207], ["N", 0.9502, 0.9475, 0.6784], ["Nb", 0.1404, 0.6405, 0.8293], ["O", 0.2345, 0.9094, 0.6654], ["O", 0.0262, 0.7405, 0.6306], ["O", 0.3503, 0.0156, 0.5802], ["O", 0.0174, 0.7435, 0.9488], ["O", 0.1501, 0.3358, 0.9259], ["Nb", 0.6606, 0.6471, 0.9177], ["O", 0.1551, 0.8934, 0.5677], ["Nb", 0.375, 0.3492, 0.5036], ["O", 0.9203, 0.7121, 0.7299], ["O", 0.7559, 0.2421, 0.8959], ["O", 0.6121, 0.6154, 0.4311], ["Nb", 0.4182, 0.5875, 0.5851]]}, "definitions": "The barrier for holes is the channel's valence edge less the insulator's, and that for electrons is the insulator's conduction edge less the channel's. By our own rule, the glass's valence edge passes over one filled level for every 20 anions, which in oxides usually puts it 0.2 to 0.7 eV under the highest, and with nitrogen can put it further. Its conduction edge passes over up to as many empty levels that are spread over fewer than ten atoms.", "notes_on_the_results": {"why_null": "Most of this design's stacks have no gap, so charge can cross their interfaces and pin the line-up. The mean barriers are left null, as are those of each stack with no gap."}, "run_times": ["r²SCAN and HSE06 on the channel's crystal in our DFT code (8 atoms): 26 s on 16 vCPUs (Intel Xeon).", "melt, quench and vibrations of the glass with PET-MAD, 6 runs (100 atoms): 1,738 to 2,160 s each on 4 vCPUs (AMD EPYC).", "r²SCAN relaxation of the glass in our DFT code, 6 runs (100 atoms): 207 to 495 s each on 16 vCPUs (AMD EPYC, Intel Xeon).", "levels of the glass in our DFT code, once with HSE06 and twice with dielectric-dependent PBE0, 6 runs (100 atoms): 319 to 639 s each on 16 vCPUs (AMD EPYC, Intel Xeon).", "melt and quench of the insulator on the channel with PET-MAD, 10 runs (210 atoms): 904 to 1,670 s each on 16 vCPUs (AMD EPYC).", "r²SCAN relaxation of the stack in our DFT code, 10 runs (210 atoms): 156 to 419 s each on 16 vCPUs (AMD EPYC, Intel Xeon)."]}